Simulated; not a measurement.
{"formula": "Ba2FeNbO6", "space_group": "P6_3/mmc", "property": "effective masses", "method": {"name": "r²SCAN+U without spin–orbit coupling or phonons, as the bare bands' conductivity masses, averaged over each edge's carriers at 300 K", "program": "The DFT code and BoltzTraP2 26.3.1"}, "notes": ["A carrier's mass is the harmonic mean over directions.", "The distance to the next band is the least at one k-point, among the states within 0.1 eV of the edge.", "The masses are averaged over magnetic domains.", "The moments are held in their order, which a real crystal may have lost at 300 K. Another order, even of nearly the same energy, can halve or double a heavy mass.", "These masses can depend strongly on the U, and with the same U two codes differed by a quarter in one of our tests. Real carriers in such a crystal may hop as small polarons, which are left out.", "The remaining notes are on the crystal's structure and ground state.", "In our tests on oxides, the gap in r²SCAN with a U missed measured ones by 0.5 eV on average, and was about as often too wide as too narrow.", "r²SCAN+U can choose the wrong magnetic order, or give one to a crystal that really has none."], "caution": "Some of these results are doubtful; see the notes after them.", "structure": {"cell": {"a": 5.782, "c": 19.003}, "sites": [["Ba", "2a", 0, 0, 0], ["Ba", "2c", "1/3", "2/3", 0.25], ["Ba", "4f", "1/3", "2/3", 0.6412], ["Fe", "4e", 0, 0, 0.1822], ["Nb", "4f", "1/3", "2/3", 0.0634], ["O", "6g", 0.5, 0, 0], ["O", "6h", 0.8461, 0.6922, 0.25], ["O", "12k", 0.1709, 0.3418, 0.1199]], "relaxed_in": "r²SCAN+U (U = 2.5 eV on Fe)", "starting_structure": "a calculated one from the Materials Project"}, "values": {"electron_mass_mₑ": 1.8, "electron_masses_by_direction_mₑ": {"in the ab plane": 1.6, "along c": 2.4}, "electron_density_of_states_mass_mₑ": 1.6, "effective_density_of_conduction_states_at_300_K_per_cm3": 4.9e+19, "distance_to_the_next_conduction_band_of_its_spin_eV": 0.0, "hole_mass_mₑ": 9.1, "hole_masses_by_direction_mₑ": {"in the ab plane": 6.6, "along c": 35}, "hole_density_of_states_mass_mₑ": 7.8, "effective_density_of_valence_states_at_300_K_per_cm3": 5.5e+20, "distance_to_the_next_valence_band_of_its_spin_eV": 0.0}, "ground_state": {"method": "r²SCAN+U", "program": "dft", "energy_above_hull_meV_per_atom": 26, "magnetic_order": "antiferromagnetic"}, "notes_on_the_results": {"notes": ["The magnetic cell is twice as large as the crystal's primitive cell. That folds the bands, so the next band can be the same one, brought from another wavevector.", "The remaining notes are on the crystal's structure and ground state.", "The crystal lies 26 meV per atom above another structure of this formula, one from the Materials Project in space group Fm-3m."], "on_the_method": {"known_error": "We have no test on magnets or on bands as narrow as its holes', whose masses depend strongly on the functional and the U, and whose real carriers often hop as small polarons."}}, "run_times": {"this_property": ["r²SCAN+U single point with band energies, 8 runs (80 atoms, 48 k-points, spin-polarised): from 1.7 min (bands at 26 k-points) to 8.6 min (bands at 160 k-points) on 16 vCPUs, summing to 41 min.", "BoltzTraP2, band interpolation and Boltzmann transport (80 atoms, 30 bands, 227 irreducible k-points): 9 s on 4 vCPUs (AMD EPYC).", "Together these used 11 vCPU-hours."]}}